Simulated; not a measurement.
{"formula": "Ba4Ag3Al", "space_group": "Pmm2", "property": "orbital make-up of the electronic states", "method": {"name": "r²SCAN, with Löwdin's projections of the states", "program": "our DFT code", "known_error": "In our tests on 61 crystals, our DFT code and VASP agreed within 0.05 eV on a centre and 1 point on a share nine times in ten, but another choice of orbitals often changes a share by 10 to 60% of itself, and typically moves a centre by 0.1 eV, or by 0.3 for an early metal's d and 0.7 for a metal's p."}, "notes": ["Our DFT code projects the states on free atoms' orbitals, made orthogonal by Löwdin's method, and our own script averages over energy, so counts and shares are approximate.", "A shell's centre is the mean energy of the middle 80% of its filled states, over all its element's atoms, and its marks are the means around their 10% and 90% points. Its count includes its share of the bonds, so a formally empty shell has one too.", "Energies are from the Fermi level, and states are counted down to −12 eV, or −17 for Ba 5p and Al 3p. A shell may have gaps between its marks, so its centre is a mean and needn't be a level. Weight in a distant band can pull a mark far out, and the centre too.", "Densities of states are of both spins, and are converged to about 5%, except beside narrow peaks and in dips. Those at the Fermi level are averaged over about 0.1 eV, so beside a steep edge they take in its tail.", "The rest of the states lies in shells that aren't named, such as most elements' outer s, or in no orbital, as between the atoms. Most metals' empty p shells aren't projected on, so their neighbours' counts and shares take in part of that weight.", "The empty d shell of Ba is projected on for the shares, and not for the counts.", "The d shell of Ba is wide enough to take in part of the neighbours' states, so its weight at the Fermi level can be too high.", "These states are calculated without spin–orbit coupling, which would split Ba 5p."], "values": {"filled_shells": {"Ba 5p": {"electrons_per_atom": 6.0, "centre_eV": -14.43, "lower_mark_eV": -14.7, "upper_mark_eV": -14.2}, "Ag 4d": {"electrons_per_atom": 9.9, "centre_eV": -4.98, "lower_mark_eV": -5.5, "upper_mark_eV": -4.5}, "Al 3p": {"electrons_per_atom": 3.0, "centre_eV": -1.16, "lower_mark_eV": -4.7, "upper_mark_eV": -0.2}}, "states_at_the_fermi_level_per_eV_per_atom": 0.66, "mean_states_per_eV_per_atom_in_ranges_from_the_fermi_level": {"−1.5 to 0 eV": 0.5, "−0.3 to 0 eV": 0.73, "0 to 0.3 eV": 0.89, "0 to 1.5 eV": 1.17}, "shares_at_the_fermi_level_percent": {"Ba 5d": 60, "Al 3p": 16, "Ag 4d": 2, "the rest": 23}, "states_at_the_fermi_level_per_eV_per_atom_of_its_element": {"Ba 5d": 0.79, "Ag 4d": 0.028, "Al 3p": 0.85}}, "structure": {"cell": {"a": 4.807, "b": 4.952, "c": 12.399}, "sites": [["Ba", "1a", 0, 0, 0], ["Ba", "1b", 0, 0.5, 0.286], ["Ba", "1c", 0.5, 0, 0.5053], ["Ba", "1d", 0.5, 0.5, 0.782], ["Ag", "1a", 0, 0, 0.7039], ["Ag", "1b", 0, 0.5, 0.579], ["Ag", "1c", 0.5, 0, 0.1912], ["Al", "1d", 0.5, 0.5, 0.0869]], "relaxed_in": "r²SCAN", "starting_structure": "a calculated one from the Alexandria database"}, "ground_state": {"method": "r²SCAN", "program": "our DFT code", "energy_above_hull_meV_per_atom": 43, "magnetic_order": "none"}, "notes_on_the_results": {"notes": ["Within 1.5 eV of the Fermi level the density of states, per eV and atom and averaged over about 0.1 eV, is highest (1.63) at +1.00 eV. Within 1.5 eV of the Fermi level it is lowest (0.091) at the lower end of that range."]}, "run_times": {"this_property": ["Our DFT code, r²SCAN single point with density of states, 2 runs (8 atoms, 168 k-points, 1,092-point k-mesh for the density of states): 53 to 54 s each on 16 vCPUs (AMD EPYC).", "Of these, the runs added for the analysis of the shells (methods run: r²SCAN) used 14 vCPU-minutes.", "Of these, the runs added for the analysis of the Fermi level (methods run: r²SCAN) used 14 vCPU-minutes.", "A calculation may also rest on runs that weren't added for it."]}}